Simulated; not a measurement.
{"formula": "C15H13ClNO2PSe", "space_group": "P-1", "property": "band gap", "method": {"name": "HSE06, without phonons or spin–orbit coupling, but for the values that name the coupling", "program": "dft", "known_error": ""}, "structure": {"cell": {"a": 8.323, "b": 9.845, "c": 9.722, "alpha": 80.27, "beta": 75.79, "gamma": 76.7}, "sites": [["C", "2i", 0.0365, 0.0182, 0.2734], ["C", "2i", 0.017, 0.1449, 0.8609], ["C", "2i", 0.0889, 0.9354, 0.1617], ["C", "2i", 0.0983, 0.4805, 0.7315], ["C", "2i", 0.121, 0.9809, 0.6351], ["C", "2i", 0.1763, 0.1426, 0.7694], ["C", "2i", 0.1908, 0.5808, 0.6218], ["C", "2i", 0.2145, 0.4758, 0.9384], ["C", "2i", 0.2275, 0.0619, 0.6555], ["C", "2i", 0.3113, 0.3976, 0.0451], ["C", "2i", 0.3438, 0.4707, 0.1437], ["C", "2i", 0.3626, 0.2515, 0.0576], ["C", "2i", 0.4232, 0.3992, 0.2515], ["C", "2i", 0.4415, 0.1783, 0.1659], ["C", "2i", 0.471, 0.253, 0.263], ["H", "2i", 0.0238, 0.7907, 0.052], ["H", "2i", -0.016, 0.5399, 0.7926], ["H", "2i", 0.0624, 0.4061, 0.6793], ["H", "2i", 0.1191, 0.0816, 0.2905], ["H", "2i", 0.1598, 0.9183, 0.5467], ["H", "2i", 0.2123, 0.9339, 0.0914], ["H", "2i", 0.2311, 0.6536, 0.6727], ["H", "2i", 0.2977, 0.5261, 0.5487], ["H", "2i", 0.3038, 0.5842, 0.134], ["H", "2i", 0.35, 0.0633, 0.5842], ["H", "2i", 0.4479, 0.4575, 0.3267], ["H", "2i", 0.476, 0.0647, 0.1737], ["H", "2i", 0.4683, 0.8028, 0.6514], ["P", "2i", 0.3154, 0.2398, 0.8041], ["O", "2i", 0.1446, 0.5992, 0.9423], ["O", "2i", 0.3287, 0.1739, 0.9665], ["N", "2i", 0.2007, 0.4024, 0.8332], ["Se", "2i", 0.4523, 0.7647, 0.3381], ["Cl", "2i", 0.0459, 0.6849, 0.517]], "relaxed_in": "r²SCAN+rVV10", "starting_structure": "a measured one from the Crystallography Open Database"}, "values": {"band_gap_eV": 3.83, "gap_type": "direct", "valence_top_at": "Γ", "conduction_bottom_at": "Γ", "least_direct_gap_eV": 3.83, "band_gap_with_spin_orbit_eV": 3.8}, "ground_state": {"method": "r²SCAN+rVV10", "program": "dft", "energy_above_hull_meV_per_atom": 228, "band_gap_eV": 3.09, "magnetic_order": "none"}, "notes_on_the_results": {"notes": ["The gap with spin–orbit coupling is HSE06's, less the 0.03 eV that the coupling takes from the gap in r²SCAN on this structure.", "The remaining notes are on the crystal's structure and ground state.", "Its volume ends 6% smaller than in the measured structure from which it began. The calculation leaves out thermal and zero-point expansion."]}, "run_times": {"this_property": ["HSE06 single point with band energies (68 atoms, 8 k-points, bands at 4 k-points): 39 s on 32 vCPUs (Intel Xeon).", "r²SCAN single point, 2 runs (68 atoms): 11 s (12 k-points) and 34 s (60 k-points) on 16 vCPUs (Intel Xeon).", "r²SCAN single point with band energies, 2 runs (68 atoms, 12 k-points): 14 s (bands at 7 k-points) and 45 s (bands at 68 k-points) on 16 vCPUs (Intel Xeon).", "r²SCAN+SOC single point with band energies (68 atoms, 12 k-points, with a search for the band edges over many further k-points): 54 s on 16 vCPUs (Intel Xeon).", "Together these used 63 vCPU-minutes.", "Of these, the runs added for a study of the band edges with spin–orbit coupling (methods run: r²SCAN, r²SCAN+SOC) used 42 vCPU-minutes.", "A calculation may also rest on runs that weren't added for it."]}}